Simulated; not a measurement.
{"step": "Al(acac)(CH3)* → Al(acac)* + CH3*", "abbreviations": {"acac": "acetylacetonate, C5H7O2"}, "face": "Rh(211)", "about": "Part of a network of reactions for the thermal atomic layer deposition of Rh on itself. The slab was cut from the crystal at rev-vdW-DF2's lattice (a = 3.811 Å), and is 8.4 Å thick, with its lowest 50% of atoms held. It has (111) terraces three atoms wide, between (100) steps. In rev-vdW-DF2's tests of this slab with Cl, CO and an adatom, a finer k-mesh than the energies' moved an energy of adsorption by up to 0.02 eV (1.3%), a wider cell (where the site was the same) by 0.006 eV (0.4%), and more held layers by 0.03 eV (1.7%), where the percentages are of those energies' mean size. The clean slab has no moment in rev-vdW-DF2, but r²SCAN+rVV10 has a magnetic state that is 2 meV an atom lower, which isn't used.", "method": "Plane-wave PAW DFT in our DFT code. rev-vdW-DF2 made the structures and vibrations, from starts that learned potentials proposed, and r²SCAN+rVV10, optB88-vdW and RPBE are single points on those structures. optB88-vdW is close kin to rev-vdW-DF2, so their agreement shows little, and RPBE has no dispersion, so it binds large fragments too weakly. A star marks what is adsorbed. Each fragment is alone in its cell on a clean face, where a film that grows is crowded and rough. Energies are electronic, with no zero-point energy unless they say so. The slab is Rh72, with its lowest 36 atoms held, in a cell of 1.07 nm² by 25 Å, with a dipole correction. Its k-mesh is 2×2 shifted for structures and 3×3 for energies, which are extrapolated from a Gaussian smearing of 0.2 eV. Each energy had a search for lower electronic states. rev-vdW-DF2's also tested for a magnet, and the other methods have spin only where it found one. Wavenumbers are with the slab held still, so by the reduced mass the stretch of a bond to one of its atoms is too low, by up to about half where that atom is much the lighter. Reactants and products are each at their lowest found, and apart, from runs that aren't among those timed here. Atoms count as bonded within 1.22 times the sum of their covalent radii plus 0.1 Å, and hollows of different stacking aren't told apart.", "search": "The learned potential PET-MAD began 18 scans and 40 guesses with the bonds half made, and refined the lowest, which it also tried at 24 other places. Another learned potential climbed from 32 copies of the lowest tops. DFT tried 3 of the lowest paths, and a lower one may exist. Moves between sites and conformers are taken to be faster than the step. One calculator jumped between all these structures, which is the likely cause of any warning on its trajectory's energy.", "known_errors": ["Against 15 barriers of small molecules on Ru, Rh, Ir and NiAl, derived from measurements (three are those of functionals that match molecular beams, one of them RPBE), the mean absolute error was 0.41 eV (46% of the mean size) in rev-vdW-DF2, 0.50 (55%) in r²SCAN+rVV10, 0.35 (39%) in optB88-vdW and 0.16 (18%) in RPBE. On average rev-vdW-DF2 put the 7 from the gas 0.56 eV (77%) too low, the 5 splittings on the surface 0.29 eV (31%) too low and the 3 recombinations 0.28 eV (22%) too high. In rev-vdW-DF2, 29 differences between them of over 0.2 eV (0.87 on average) were 58% off, and 86% had the right sign. So rev-vdW-DF2 missed our pass mark (0.2 eV and 25%, with differences under 50% off and 85% right in sign). RPBE met it. Trends between faces are barely tested. No measured case had a halogen, a precursor or a large ligand, or was on Mo or a silicide.", "In all 26 whole reactions that were checked against tabulated enthalpies (of metal halides, carbonyls and RuO₄), all four methods put the way from the gaseous precursor to the film too far uphill, by a mean 1.6 to 1.9 eV a molecule (47% to 57% of the mean size). Their spread doesn't show this error, and how it's shared among the steps is unknown.", "A random 162 steps were searched again on PET-MAD alone, about three times as hard and from another seed. In rev-vdW-DF2 its top was over 0.1 eV lower (about 14% of a typical barrier) in 24, and that much higher in 11. Only 10 of the lower ones were converged saddles that lead to the products, and those were at most 0.5 eV lower.", "As a test of the program alone, VASP made r²SCAN+rVV10 single points on the same structures for 1099 steps of smaller fragments without spin. Its barriers differed from our DFT code's by a mean 0.004 eV (0.6% of their mean size), and by at most 0.03."], "outcome": "The top is a saddle that was converged on DFT's forces, with a negative curvature along its mode. DFT relaxations from its two sides gave the structures before and after it. Those could stop at 0.05 eV/Å, so either may be a shelf and no true minimum.", "top_above_the_reactants_eV": {"rev-vdW-DF2": 0.09, "r²SCAN+rVV10": 0.1, "optB88-vdW": 0.13, "RPBE": 0.08, "range": "0.05 eV, of values near zero (0.04 eV without RPBE)"}, "reaction_energy_eV": {"rev-vdW-DF2": -0.45, "r²SCAN+rVV10": -0.4, "optB88-vdW": -0.41, "RPBE": -0.52, "range": "0.12 eV, 27% of their mean size (0.05 eV without RPBE)", "signs": "agree"}, "rates": {"about": "By transition-state theory, at kT/h over the highest in free energy of the top and the two sides, with no tunnelling, diffusion or count of equivalent paths. Where two fragments meet, a constant is per site, and is to be multiplied by both coverages. The adsorbate's atoms vibrate harmonically on a rigid slab, with imaginary modes and those under 50 cm⁻¹ raised to that, which understates the entropy of what is loosely bound.", "°C": [200, 300, 400], "forward": {"rev-vdW-DF2_zero_point_change_to_the_top_eV": -0.05, "rev-vdW-DF2_prefactor_over_the_top_at_300_°C_per_s": "1.6e+13", "log10_rate_constant_per_s": {"rev-vdW-DF2": [12.7, 12.8, 12.9], "r²SCAN+rVV10": [12.6, 12.7, 12.8], "optB88-vdW": [12.3, 12.5, 12.6], "RPBE": [12.9, 12.9, 13.0], "range": [0.6, 0.4, 0.4], "range_without_RPBE": [0.4, 0.3, 0.3]}}, "backward": {"rev-vdW-DF2_zero_point_change_to_the_top_eV": -0.01, "rev-vdW-DF2_prefactor_over_the_top_at_300_°C_per_s": "9.1e+12", "log10_rate_constant_per_s": {"rev-vdW-DF2": [7.3, 8.3, 9.0], "r²SCAN+rVV10": [7.7, 8.7, 9.3], "optB88-vdW": [7.4, 8.3, 9.0], "RPBE": [6.8, 7.9, 8.6], "range": [0.9, 0.8, 0.7], "range_without_RPBE": [0.4, 0.4, 0.3]}}}, "in_rev-vdW-DF2": {"apart": {"Al(acac)(CH3)*": "Al to 5 Rh; C to 1 Rh (×4); O to 1 Rh", "Al(acac)*": "Al to 5 Rh; C to 1 Rh (×3); O to 1 Rh", "CH3*": "C to 2 Rh; H to 1 Rh"}, "along_the_path": {"before": {"eV_against_the_top_on_the_structures_mesh": -0.03, "parting_Al1–C2_Å": 2.31, "bonded": "Al to 5 Rh; C to 1 Rh (×3); C to 2 Rh"}, "top": {"eV_against_the_top_on_the_structures_mesh": 0.0, "parting_Al1–C2_Å": 2.78, "bonded": "Al to 5 Rh; C to 2 Rh (×2); H to 1 Rh; C to 1 Rh (×2)"}, "after": {"eV_against_the_top_on_the_structures_mesh": -0.5, "parting_Al1–C2_Å": 4.47, "bonded": "Al to 5 Rh; C to 2 Rh (×2); H to 1 Rh; C to 1 Rh (×2)"}}, "at_the_top": {"bonds_to_the_slab_Å": {"Al1–Rh(s)": [2.4, 2.6, 2.64, 2.96, 3.0], "C2–Rh(s)": [2.15, 2.44], "H3–Rh(s)": [1.95], "C10–Rh(s)": [2.15], "C12–Rh(s)": [2.37, 2.39], "C14–Rh(s)": [2.15]}, "own_bonds_Å": {"C2–H3": 1.15, "C6–C10": 1.51, "Al1–O11": 1.83, "C10–O11": 1.34, "C10–C12": 1.47, "C12–C14": 1.47, "C14–C15": 1.51, "Al1–O19": 1.83, "C14–O19": 1.34}, "bader_charge_e": 0.65, "bader_charges_e": {"Al1": 2.19, "C2": -0.26, "C6": 0.03, "C10": 0.57, "O11": -1.26, "C12": -0.15, "C14": 0.57, "C15": 0.03, "O19": -1.26}, "work_function_eV": {"clean": 5.15, "with_it": 4.3}, "d_band_centre_of_the_bonded_atoms_when_clean_eV": -1.73, "largest_move_of_a_slab_atom_Å": 0.23, "wavenumbers_cm-1": "79i 41 58 74 112 135 152 168 179 218 222 231 236 264 298 354 364 375 394 428 497 604 620 650 674 760 816 830 875 953 974 980 991 1116 1192 1200 1224 1267 1311 1339 1343 1355 1402 1404 1417 1418 1429 2438 2769 2889 2895 2899 2945 2949 3031 3031 3069", "structure_Å": "Al1 0.00 0.00 0.83; C2 1.85 1.94 1.54; H3 2.97 2.01 1.79; H4 1.57 1.17 2.27; H5 1.39 2.89 1.92; C6 0.33 -3.40 2.97; H7 -0.36 -4.25 2.95; H8 0.44 -3.05 4.01; H9 1.32 -3.72 2.62; C10 -0.17 -2.26 2.12; O11 0.70 -1.24 1.98; C12 -1.61 -1.99 2.04; H13 -2.26 -2.79 2.40; C14 -2.16 -0.63 2.13; C15 -3.39 -0.38 2.96; H16 -3.90 0.52 2.59; H17 -3.09 -0.19 4.01; H18 -4.08 -1.23 2.93; O19 -1.33 0.42 2.01; Rh(s) -1.17 0.65 -1.39; Rh(s) 0.93 -1.07 -1.39; Rh(s) 1.30 1.52 -0.50; Rh(s) -0.52 -2.86 0.09; Rh(s) -2.63 -1.12 0.09; Rh(s) 3.72 2.31 0.02"}}, "run_times": ["a search for a fragment's poses with the learned potential PET-MAD (91 atoms): 956 s on 16 vCPUs (AMD EPYC).", "a search for a step's saddles with the learned potential PET-MAD (91 atoms): 1,700 s on 16 vCPUs (Intel Xeon).", "rev-vdW-DF2 search for a saddle and its ends in our DFT code, with the learned potential PET-MAD choosing the steps, 2 runs (91 atoms): 773 to 1,170 s each on 16 vCPUs (AMD EPYC).", "rev-vdW-DF2 relaxation of a slab in our DFT code (72 atoms): 34 s on 16 vCPUs (AMD EPYC).", "rev-vdW-DF2 single point on a slab in our DFT code, with a search for lower electronic states, 3 runs (72 to 91 atoms): 25 to 363 s each on 16 vCPUs (AMD EPYC).", "r²SCAN+rVV10 single point on a slab in our DFT code, with a search for lower electronic states, 2 runs (72 to 91 atoms): 122 to 211 s each on 16 vCPUs (AMD EPYC).", "optB88-vdW single point on a slab in our DFT code, with a search for lower electronic states, 2 runs (72 to 91 atoms): 38 to 64 s each on 16 vCPUs (AMD EPYC).", "RPBE single point on a slab in our DFT code, with a search for lower electronic states, 2 runs (72 to 91 atoms): 29 to 59 s each on 16 vCPUs (AMD EPYC).", "searches for saddles and their ends with a learned potential, and not DFT (91 atoms): 48 s on one shared H100.", "rev-vdW-DF2 force constants of an adsorbate by finite differences in our DFT code, 4 runs (91 atoms): 728 to 1,111 s each on 16 vCPUs (AMD EPYC, Intel Xeon)."]}